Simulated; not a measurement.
{"formula": "FePt4Cu3", "space_group": "P4/mmm", "property": "relaxed structure and formation energy", "method": {"name": "r²SCAN", "program": "our DFT code", "known_error": "On magnetic metals in our tests, it missed measured formation enthalpies by 0.08 eV per atom and volumes by 2% on average. Its competing phases and elements may have used any of our builds. Put on one zero, their energies agreed within 0.13 meV per atom in nine of ten, but about one magnetic run in fifty ended in another state."}, "notes": ["A learned potential took the relaxation's first steps, and DFT finished it. No distortion of lower symmetry was looked for, except any that an order of spins or orbitals brings, so the crystal may be unstable against one.", "The values with spin–orbit coupling rest on a further run, with no atom moved and the spins started along c. All the others leave it out. In our tests on six compounds, our DFT code and VASP differed by 0.01 eV per atom on average in the coupling's effect on the formation energy.", "The hull is built from a list of measured and predicted phases of these elements, in the same method. Most of those were relaxed by a learned potential and then loosely by DFT, which in a few left the potential's cell as it was.", "In our tests the cohesive energies of 22 transition metals missed by 0.4 eV per atom on average, and a compound carries its elements' errors in proportion.", "The states at the Fermi level are averaged over about 0.1 eV.", "A label such as Cu1 counts that element's sites, in the structure's order.", "The formation energy is relative to ferromagnetic bcc Fe, fcc Pt and fcc Cu.", "Our list of phases has no other structure of this formula, so none was compared.", "r²SCAN puts the magnetic metals Cr, Fe and Co too low in energy beside many of their compounds, so one that has been made can seem unstable, most of all where that element is among its competing phases. In our tests, the formation energies of CoSb, Co₂P, Zr₂Co, HfCo₂, FeGe, FeSi and Cr₃Si lay about 0.1 to 0.2 eV per atom above measured ones, but those of Pt's alloys with Cr or Fe (CrPt₃, FePt, FePt₃ and Fe₃Pt) lay about as far below.", "r²SCAN can give a metal moments that are too large, or that the real one lacks, and can choose the wrong order."], "caution": "Some of these results are doubtful; see the notes after them.", "structure": {"cell": {"a": 3.918, "c": 7.075}, "sites": [["Fe", "1a", 0, 0, 0], ["Pt", "4i", 0, 0.5, 0.2483], ["Cu", "1b", 0, 0, 0.5], ["Cu", "1c", 0.5, 0.5, 0], ["Cu", "1d", 0.5, 0.5, 0.5]], "relaxed_in": "r²SCAN", "before_relaxation": {"source": "a calculated one from the Alexandria database", "space_group": "Pmma", "cell": {"a": 8.785, "b": 5.631, "c": 4.517}, "sites": [["Fe", "2a", 0, 0, 0], ["Pt", "4h", 0, 0.2495, 0.5], ["Pt", "4k", 0.25, 0.2512, 0.1135], ["Cu", "2b", 0, 0.5, 0], ["Cu", "2e", 0.25, 0, 0.6184], ["Cu", "2f", 0.25, 0.5, 0.6196]]}}, "values": {"formation_energy_eV_per_atom": -0.257, "energy_above_hull_meV_per_atom": 0, "cohesive_energy_eV_per_atom": 5.14, "band_gap_eV": 0.0, "states_at_fermi_level_per_eV_per_atom": 0.31, "unenhanced_sommerfeld_coefficient_mJ_per_K2_per_mol_of_atoms": 0.72, "density_g_per_cm3": 15.7, "volume_Å3_per_atom": 13.58, "magnetic_order": "ferromagnetic", "kind_of_order_is_decided_in_this_method": true, "net_moment_μB_per_formula_unit": 4.23, "formation_energy_with_spin_orbit_eV_per_atom": -0.239, "band_gap_with_spin_orbit_eV": 0.0, "states_at_fermi_level_with_spin_orbit_per_eV_per_atom": 0.35, "dimensions_of_bonding": 3, "is_polar": false, "nearest_neighbours_Å": {"Fe–Pt": 2.63, "Pt–Cu": 2.63}, "neighbours": {"Fe": "8 Pt at 2.63 Å and 4 Cu at 2.77 Å [cuboctahedron]", "Pt": "2 Fe at 2.63 Å, 6 Cu (2 at 2.63 and 4 at 2.65 Å) and 4 Pt at 2.77 Å [cuboctahedron]", "Cu1": "8 Pt at 2.65 Å and 4 Cu at 2.77 Å [cuboctahedron]", "Cu2": "8 Pt at 2.63 Å and 4 Fe at 2.77 Å [cuboctahedron]", "Cu3": "8 Pt at 2.65 Å and 4 Cu at 2.77 Å [cuboctahedron]"}, "shortest_distances_of_other_pairs_Å": {"Fe–Fe": 3.92}, "lowest_mixture_of_other_formulas": [{"formula": "PtCu", "space_group": "R-3m", "share_of_atoms": 0.5, "formation_energy_eV_per_atom": -0.184, "structure_is_from": "the Materials Project"}, {"formula": "FePt2Cu", "space_group": "I4/mmm", "share_of_atoms": 0.5, "formation_energy_eV_per_atom": -0.327, "structure_is_from": "OQMD"}], "energy_above_that_mixture_meV_per_atom": -2}, "notes_on_the_results": {"notes": ["The crystal's relaxation moved far from the starting structure.", "The crystal's relaxation began in space group Pmma with 16 atoms in the primitive cell, and ended within 0.03 Å of the higher symmetry of space group P4/mmm."]}, "run_times": {"relaxation_and_ground_state": ["The learned potential PET-OMat, first guess at the structure, which DFT may not use (16 atoms): 16 s on 4 vCPUs (AMD EPYC).", "Our DFT code, r²SCAN single point, 2 runs (16 atoms): 20 s (48 k-points, spin-polarised) and 33 s (224 k-points, light settings) on 4 vCPUs (Intel Xeon).", "Our DFT code, r²SCAN single point, 29 runs (spin-polarised): from 11 s (16 atoms, 240 k-points, light settings) to 3.5 min (64 atoms, 100 k-points) on 16 vCPUs, summing to 21 min.", "Our DFT code, r²SCAN relaxation, 4 runs (spin-polarised): from 55 s (16 atoms, 168 k-points, 5 steps) to 5.8 min (64 atoms, 42 k-points, 8 steps) on 16 vCPUs (Intel Xeon), summing to 10 min.", "Our DFT code, r²SCAN single point with band energies (8 atoms, 810 k-points, bands at 366 k-points, spin-polarised): 21 s on 16 vCPUs (Intel Xeon).", "Our DFT code, r²SCAN single point with density of states (8 atoms, 160 k-points, 1,280-point k-mesh for the density of states, spin-polarised): 21 s on 16 vCPUs (Intel Xeon).", "Our DFT code, r²SCAN+SOC single point with density of states (8 atoms, 160 k-points, 1,280-point k-mesh for the density of states): 53 s on 16 vCPUs (Intel Xeon).", "Together these used 8.8 vCPU-hours."]}}